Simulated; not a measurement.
{"formula": "Sr2YNbO6", "space_group": "C2/m", "property": "spin–orbit splittings at the band edges", "method": {"name": "r²SCAN with spin–orbit coupling", "program": "dft", "known_error": "In our tests on 11 semiconductors with no atom heavier than tellurium, r²SCAN's split-off energies were typically 5% under the measured ones (in Carrier and Wei, arXiv:cond-mat/0403409), while its gaps are usually too narrow, and its spin splittings have had only one test against measurement (Sakano et al., arXiv:1205.3005)."}, "notes": ["The bands, and so the gap, were made self-consistent with spin–orbit coupling, with no atom moved.", "The crystal has an inversion, which with time reversal keeps every level twofold, so no band's spins are split.", "Coordinates of k are in the reciprocal axes of the conventional cell.", "The remaining notes are on the crystal's structure and ground state.", "In a wide-gap oxide of Ti, V, Nb, Ta, Mo or W, the gap in r²SCAN is typically 0 to 15% below the measured edge of absorption, by our tests."], "caution": "Some of these results are doubtful; see the notes after them.", "values": {"r²SCAN_gap_without_the_coupling_eV": 3.81, "r²SCAN_gap_with_the_coupling_eV": 3.8, "valence_top_at": "zone-boundary point k = (1, 0, 0)", "conduction_bottom_at": "Γ", "valence_spin_splitting_meV": 0, "valence_spin_splitting_coefficient_α_eV_Å": 0, "conduction_spin_splitting_meV": 0, "conduction_spin_splitting_coefficient_α_eV_Å": 0}, "measured": ["Measured on Sr2YNbO6 (P21/c): band gap 3.9 eV (powder, diffuse reflectance)."], "structure": {"cell": {"a": 10.048, "b": 5.847, "c": 5.879, "beta": 125.05}, "sites": [["Sr", "4i", 0.2481, 0, 0.7348], ["Y", "2a", 0, 0, 0], ["Nb", "2d", 0, 0.5, 0.5], ["O", "4i", 0.2665, 0, 0.1773], ["O", "8j", 0.0499, 0.2616, 0.3163]], "relaxed_in": "r²SCAN", "starting_structure": "a calculated one from the Alexandria database"}, "ground_state": {"method": "r²SCAN", "program": "dft", "energy_above_hull_meV_per_atom": 8, "magnetic_order": "none"}, "notes_on_the_results": {"notes": ["Without the coupling, the conduction edge at Γ has three levels within 241 meV. With it, the second pair of levels there lies 207 meV higher than the first, and the third 277 meV higher. The closest fit to one threefold level has a split-off energy of 91 meV, with the reverse of the coupling's sign in p orbitals. That doesn't count as a value, since unrelated levels can fit an energy so far under their spread by chance.", "Without the coupling, the valence edge isn't a threefold level that lies clear of the other bands, so it gets no split-off energy.", "The remaining notes are on the crystal's structure and ground state.", "The crystal lies 8 meV per atom above another structure of this formula, a measured one (COD 2100265) in space group P2_1/c."]}, "run_times": {"this_property": ["r²SCAN+SOC single point with band energies (10 atoms, 4×4×4 k-mesh, with a search for the band edges over many further k-points): 9 s on 16 vCPUs (AMD EPYC)."]}}